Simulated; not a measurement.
{"formula": "ScMg2Ru", "space_group": "P4mm", "property": "relaxed structure and formation energy", "method": {"name": "r²SCAN", "program": "dft", "known_error": "On alloys and other crystals with few anions or none in our tests, it missed measured formation enthalpies by 0.05 eV per atom and volumes by 1.5% on average. Its competing phases and elements may have used any of our builds. Put on one zero, their energies agreed within 0.13 meV per atom in nine of ten, but about one magnetic run in fifty ended in another state."}, "notes": ["A learned potential took the relaxation's first steps, and DFT finished it. No distortion of lower symmetry was looked for, except any that an order of spins or orbitals brings, so the crystal may be unstable against one.", "The hull is built from a list of measured and predicted phases of these elements, in the same method. Most of those were relaxed by a learned potential and then loosely by DFT, which in a few left the potential's cell as it was.", "In our tests the cohesive energies of 22 transition metals missed by 0.4 eV per atom on average, and a compound carries its elements' errors in proportion.", "The states at the Fermi level are averaged over about 0.1 eV.", "A label such as Mg1 counts that element's sites, in the structure's order.", "The formation energy is relative to hcp Sc (ferromagnetic in r²SCAN, unlike the real metal; the moments lower that metal by about 40 meV per Sc atom), hcp Mg and hcp Ru.", "Our list of phases has no other structure of this formula, so none was compared."], "values": {"formation_energy_eV_per_atom": -0.223, "energy_above_hull_meV_per_atom": 56, "cohesive_energy_eV_per_atom": 3.66, "band_gap_eV": 0.0, "states_at_fermi_level_per_eV_per_atom": 0.45, "unenhanced_sommerfeld_coefficient_mJ_per_K2_per_mol_of_atoms": 1.07, "density_g_per_cm3": 4.16, "volume_Å3_per_atom": 19.44, "magnetic_order": "none", "dimensions_of_bonding": 3, "is_polar": true, "nearest_neighbours_Å": {"Sc–Ru": 2.68, "Mg–Ru": 2.76, "Mg–Mg": 3.1}, "neighbours": {"Sc": "4 Ru at 2.68 Å, 5 Mg (1 at 2.90 and 4 at 3.31 Å) and 4 Sc at 3.25 Å", "Mg1": "4 Ru at 2.76 Å, 1 Sc at 2.90 Å and 8 Mg (4 at 3.10 and 4 at 3.25 Å)", "Mg2": "8 Mg (4 at 3.10 and 4 at 3.25 Å) and 4 Sc at 3.31 Å", "Ru": "4 Sc at 2.68 Å and 4 Mg at 2.76 Å"}, "shortest_distances_of_other_pairs_Å": {"Ru–Ru": 3.25}, "lowest_mixture_of_other_formulas": [{"formula": "ScRu", "space_group": "Pm-3m", "share_of_atoms": 0.5, "formation_energy_eV_per_atom": -0.559, "structure_is_from": "the Materials Project"}, {"formula": "Mg", "share_of_atoms": 0.5}], "energy_above_that_mixture_meV_per_atom": 56}, "structure": {"cell": {"a": 3.251, "c": 7.356}, "sites": [["Sc", "1a", 0, 0, 0], ["Mg", "1a", 0, 0, 0.3946], ["Mg", "1b", 0.5, 0.5, 0.6768], ["Ru", "1b", 0.5, 0.5, 0.1865]], "relaxed_in": "r²SCAN", "before_relaxation": {"source": "a calculated one from the Alexandria database", "space_group": "P4mm", "cell": {"a": 3.271, "c": 7.334}, "sites": [["Sc", "1a", 0, 0, 0], ["Mg", "1a", 0, 0, 0.3986], ["Mg", "1b", 0.5, 0.5, 0.681], ["Ru", "1b", 0.5, 0.5, 0.1877]]}}, "notes_on_the_results": {"notes": ["No lower state came from starting with parallel or opposed spins."]}, "run_times": {"relaxation_and_ground_state": ["The learned potential PET-MAD, first guess at the structure, which DFT may not use (4 atoms): 9 s on 4 vCPUs (AMD EPYC).", "r²SCAN single point, 11 runs: from 9 s (4 atoms, 384 k-points, light settings) to 41 s (8 atoms, 256 k-points, spin-polarised, light settings) on 4 vCPUs (Intel Xeon), summing to 3.6 min.", "r²SCAN relaxation (4 atoms, 486 k-points, 6 steps): 26 s on 4 vCPUs (Intel Xeon).", "r²SCAN relaxation (4 atoms, 2,700 k-points, 5 steps): 26 s on 16 vCPUs (Intel Xeon).", "r²SCAN single point with band energies (4 atoms, 576 k-points, bands at 270 k-points): 28 s on 4 vCPUs (Intel Xeon).", "Together these used 25 vCPU-minutes."]}}